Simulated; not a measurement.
{"formula": "Sr2CuTiSe5", "space_group": "Cmc2_1", "property": "plasma frequency and Fermi velocity", "method": {"name": "r²SCAN", "program": "The DFT code and BoltzTraP2 26.3.1", "known_error": "In our tests on 28 metals, its plasma frequencies missed the measured ones by 13% in the median and were mostly too high, most of all in the magnets Fe and FeSn, at 1.7 and 2.6 times the measured."}, "notes": ["BoltzTraP2 interpolated the bands from 605 irreducible k-points. The sums over the Fermi surface are at 300 K, without spin–orbit coupling. The plasma frequency is Drude's, unscreened. All electrons are taken to have one mean free path λ, which isn't calculated. Correlations that make electrons heavier are left out."], "values": {"plasma_frequency_eV": 1.57, "rms_fermi_velocity_1e5_m_per_s": 2.22, "resistivity_times_mean_free_path_1e-16_ohm_m2": 46.6, "lowest_plasma_frequency_eV": 0.73, "highest_plasma_frequency_eV": 2.28, "resistivity_times_mean_free_path_along_best_axis_1e-16_ohm_m2": 23.4, "resistivity_times_mean_free_path_along_worst_axis_1e-16_ohm_m2": 187}, "structure": {"cell": {"a": 3.925, "b": 18.046, "c": 12.389}, "sites": [["Sr", "4a", 0, 0.1227, 0], ["Sr", "4a", 0, 0.1192, 0.3694], ["Cu", "4a", 0, 0.4288, 0.1125], ["Ti", "4a", 0, 0.198, 0.6966], ["Se", "4a", 0, 0.0565, 0.7172], ["Se", "4a", 0, 0.2939, 0.3365], ["Se", "4a", 0, 0.3005, 0.0526], ["Se", "4a", 0, 0.3418, 0.6874], ["Se", "4a", 0, 0.4981, 0.9512]], "relaxed_in": "r²SCAN", "starting_structure": "a calculated one from the Alexandria database"}, "ground_state": {"method": "r²SCAN", "program": "dft", "energy_above_hull_meV_per_atom": 79, "magnetic_order": "none"}, "notes_on_the_results": {"notes": ["The plasma frequency is 2.28 eV along a, 1.29 along c and 0.73 along b, with a root mean square of 1.57. On their own k-mesh, these sums have 0.47 states per eV and atom at the Fermi level.", "The resistivity times λ is 23.4 × 10⁻¹⁶ Ω m² along a, 61.2 along c and 187 along b, with a harmonic mean of 46.6."]}, "run_times": {"this_property": ["r²SCAN single point with band energies, 7 runs (18 atoms, 120 k-points): from 23 s (bands at 48 k-points) to 2.4 min (bands at 320 k-points) on 16 vCPUs, summing to 8.6 min.", "BoltzTraP2, band interpolation and Boltzmann transport, 4 runs (18 atoms): from 3 s (9 bands, 48 irreducible k-points) to 5 s (8 bands, 605 irreducible k-points) on 4 vCPUs (AMD EPYC), summing to 14 s.", "Together these used 2.3 vCPU-hours."]}}